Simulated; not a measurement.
{"formula": "Mg8Ga3Sn3", "space_group": "P-1", "property": "Bader charges", "method": {"name": "r²SCAN, with Bader's analysis of the density", "program": "our DFT code", "known_error": "In our tests on over 100 crystals, our DFT code's and VASP's mean charges of an element differed by 0.01 e in the median, and by about 0.3 e at most, in perchlorates, where our DFT code's match a calculation with all the electrons."}, "notes": ["Sites are numbered by element in the order of the structure's list, and are given only where an element's atoms differ by 0.05 e or more.", "A Bader charge is not an oxidation state: in a salt it's usually smaller, and in an alloy it also counts how the atoms share the space.", "Our own script averages the atoms' charges, and gives any maximum of the density on a bond between two like atoms of a non-metal or metalloid to those atoms.", "Electrons between the atoms, as in an electride, count as an atom's unless the density has a maximum there.", "The values leave out spin–orbit coupling."], "values": {"mean_charges_e": {"Mg": 1.36, "Ga": -1.28, "Sn": -2.34}, "charges_of_unlike_sites_e": {"Mg1": 1.37, "Mg2": 1.38, "Mg3": 1.32, "Mg4": 1.37, "Ga1": -0.96, "Ga2": -1.44, "Sn1": -2.59, "Sn2": -2.22}, "mean_basin_volumes_Å3": {"Mg": 8.7, "Ga": 30.5, "Sn": 46.2}}, "structure": {"cell": {"a": 5.368, "b": 8.242, "c": 8.081, "alpha": 113.22, "beta": 97.69, "gamma": 107.68}, "sites": [["Mg", "2i", 0.1173, 0.1353, 0.405], ["Mg", "2i", 0.1595, 0.6729, 0.9382], ["Mg", "2i", 0.299, 0.7893, 0.3681], ["Mg", "2i", 0.4308, 0.4192, 0.2754], ["Ga", "1a", 0, 0, 0], ["Ga", "2i", 0.4516, 0.9271, 0.7808], ["Sn", "1g", 0, 0.5, 0.5], ["Sn", "2i", 0.2775, 0.2745, 0.843]], "relaxed_in": "r²SCAN", "starting_structure": "a calculated one from the Alexandria database"}, "ground_state": {"method": "r²SCAN", "program": "our DFT code", "energy_above_hull_meV_per_atom": 161, "magnetic_order": "none"}, "run_times": {"this_property": ["Our DFT code, r²SCAN single point with Bader charges (14 atoms, 324 k-points): 33 s on 16 vCPUs (Intel Xeon)."]}}